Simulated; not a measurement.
{"formula": "V5W3O20", "space_group": "P-1", "property": "Bader charges", "method": {"name": "r²SCAN+U (U = 1 eV on V and 3 eV on W), with Bader's analysis of the density", "program": "our DFT code", "known_error": "In our tests on over 100 crystals, our DFT code's and VASP's mean charges of an element differed by 0.01 e in the median, and by about 0.3 e at most, in perchlorates, where our DFT code's match a calculation with all the electrons."}, "notes": ["Sites are numbered by element in the order of the structure's list, and are given only where an element's atoms differ by 0.05 e or more.", "A Bader charge is not an oxidation state: in a salt it's usually smaller, and in an alloy it also counts how the atoms share the space.", "Our own script averages the atoms' charges, and gives any maximum of the density on a bond between two like atoms of a non-metal or metalloid to those atoms.", "The values leave out spin–orbit coupling.", "The remaining notes are on the crystal's structure and ground state.", "r²SCAN+U can choose the wrong magnetic order, or give one to a crystal that really has none.", "A U can give moments to a compound with one d electron that really has none, as it does the metal SrVO₃, and VO₂, whose ions really pair."], "caution": "The crystal's structure or ground state is in some doubt; see the notes after the results.", "values": {"mean_charges_e": {"V": 2.25, "W": 3.18, "O": -1.04}, "charges_of_unlike_sites_e": {"V1": 2.17, "V2": 2.18, "V3": 2.19, "V4": 2.38, "V5": 2.33, "W1": 3.2, "W2": 3.15, "W3": 3.2, "O1": -1.17, "O2": -1.17, "O3": -1.18, "O4": -1.11, "O5": -0.77, "O6": -0.87, "O7": -0.86, "O8": -0.86, "O9": -1.06, "O10": -1.06, "O11": -1.06, "O12": -0.95, "O13": -1.05, "O14": -0.93, "O15": -1.05, "O16": -0.99, "O17": -1.2, "O18": -1.12, "O19": -1.2, "O20": -1.17}, "mean_basin_volumes_Å3": {"V": 7.1, "W": 9.1, "O": 14.2}}, "structure": {"cell": {"a": 7.424, "b": 7.872, "c": 12.699, "alpha": 90.66, "beta": 107.17, "gamma": 90.1}, "sites": [["V", "2i", 0.1715, 0.2026, 0.3428], ["V", "2i", 0.1717, 0.1973, 0.8451], ["V", "2i", 0.1741, 0.7077, 0.3483], ["V", "2i", 0.1787, 0.7047, 0.8389], ["V", "2i", 0.3216, 0.7917, 0.6405], ["W", "2i", 0.3173, 0.787, 0.1406], ["W", "2i", 0.3216, 0.2839, 0.6432], ["W", "2i", 0.3201, 0.2884, 0.145], ["O", "2i", 0.0885, 0.2547, 0.1811], ["O", "2i", 0.097, 0.7489, 0.1829], ["O", "2i", 0.0986, 0.2448, 0.6842], ["O", "2i", 0.1027, 0.7476, 0.687], ["O", "2i", 0.1764, 0.5032, 0.8454], ["O", "2i", 0.1717, 0.9993, 0.3469], ["O", "2i", 0.1747, 0.9951, 0.8531], ["O", "2i", 0.1773, 0.5042, 0.3522], ["O", "2i", 0.2377, 0.7478, 0.9952], ["O", "2i", 0.2402, 0.2576, -0.0006], ["O", "2i", 0.2502, 0.2501, 0.4994], ["O", "2i", 0.2533, 0.7577, 0.505], ["O", "2i", 0.3175, 0.0092, 0.143], ["O", "2i", 0.3252, -0.0008, 0.6532], ["O", "2i", 0.3243, 0.5104, 0.1501], ["O", "2i", 0.3279, 0.5033, 0.6517], ["O", "2i", 0.413, 0.757, 0.3154], ["O", "2i", 0.4161, 0.7466, 0.8331], ["O", "2i", 0.4188, 0.247, 0.8229], ["O", "2i", 0.4151, 0.2466, 0.3113]], "relaxed_in": "r²SCAN+U (U = 1 eV on V and 3 eV on W)", "starting_structure": "a calculated one from the Materials Project"}, "ground_state": {"method": "r²SCAN+U", "program": "our DFT code", "energy_above_hull_meV_per_atom": 25, "magnetic_order": "ferromagnetic", "kind_of_order_is_decided_in_this_method": false}, "notes_on_the_results": {"notes": ["The basins leave out 2% of the cell, where the density is under 0.001 electrons per bohr³.", "The remaining notes are on the crystal's structure and ground state.", "The magnetic order is undecided, since the lowest states are too close to rank with confidence.", "The gap depends on the order: in r²SCAN+U and on the same k-points, another state, with opposed spins and no net moment, has a gap that is 0.10 eV wider."]}, "run_times": {"this_property": ["Our DFT code, r²SCAN+U single point with Bader charges (56 atoms, 60 k-points, spin-polarised): 4.3 min on 16 vCPUs (Intel Xeon)."]}}